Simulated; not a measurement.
{"formula": "Pd2Pt3Ga2", "space_group": "C2/m", "property": "Bader charges", "method": {"name": "r²SCAN, with Bader's analysis of the density", "program": "our DFT code", "known_error": "In our tests on over 100 crystals, our DFT code's and VASP's mean charges of an element differed by 0.01 e in the median, and by about 0.3 e at most, in perchlorates, where our DFT code's match a calculation with all the electrons."}, "notes": ["Sites are numbered by element in the order of the structure's list, and are given only where an element's atoms differ by 0.05 e or more.", "A Bader charge is not an oxidation state: in a salt it's usually smaller, and in an alloy it also counts how the atoms share the space.", "Our own script averages the atoms' charges, and gives any maximum of the density on a bond between two like atoms of a non-metal or metalloid to those atoms.", "Electrons between the atoms, as in an electride, count as an atom's unless the density has a maximum there.", "The values leave out spin–orbit coupling."], "structure": {"cell": {"a": 8.605, "b": 3.891, "c": 6.668, "beta": 107.46}, "sites": [["Pd", "4i", 0.3764, 0, 0.2253], ["Pt", "2a", 0, 0, 0], ["Pt", "4i", 0.1262, 0, 0.4305], ["Ga", "4i", 0.321, 0, 0.8042]], "relaxed_in": "r²SCAN", "starting_structure": "a calculated one from the Alexandria database"}, "values": {"mean_charges_e": {"Pd": -0.14, "Pt": -0.46, "Ga": 0.83}, "charges_of_unlike_sites_e": {"Pt1": -0.58, "Pt2": -0.4}, "mean_basin_volumes_Å3": {"Pd": 16.0, "Pt": 17.8, "Ga": 10.6}}, "ground_state": {"method": "r²SCAN", "program": "our DFT code", "energy_above_hull_meV_per_atom": 80, "magnetic_order": "none"}, "run_times": {"this_property": ["Our DFT code, r²SCAN single point with Bader charges (7 atoms, 810 k-points): 41 s on 4 vCPUs (AMD EPYC)."]}}